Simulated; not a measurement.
{"formula": "AgBiSe2", "space_group": "R-3m", "property": "Raman spectrum", "method": {"name": "harmonic modes at Γ, from force constants, Born charges and Raman tensors by perturbation theory in r²SCAN, with Placzek's formula for a powder's areas at 532 nm and 300 K, off resonance", "program": "The DFT code, with our own scripts for the modes, their symmetries and their areas", "known_error": "In our tests on 40 insulators, half of 110 measured Raman lines were met within 1.4%, and nine in ten within 7%; the line of largest area was the one that is measured strongest in 8 of 10 crystals (whose spectra we took from memory), and no efficiency was set against a measured one."}, "notes": ["Strongest means of largest area. Widths aren't calculated, and a narrow line may stand taller.", "Wavevectors q are in the reciprocal axes of the conventional cell.", "The vibrations are calculated without spin–orbit coupling, which can shift them with such heavy atoms.", "The remaining notes are on the crystal's structure and ground state.", "A measured crystal that otherwise matches it is reported with a distortion to a lower symmetry, which the calculated one lacks.", "r²SCAN puts Cu's and Ag's filled d levels too high, so such a compound's gap is typically 0.6 to 1.1 eV too narrow, and can close.", "With spin–orbit coupling a gap in r²SCAN is usually too narrow, so it needn't be nearer the real one than the gap without."], "caution": "Some of these results are doubtful; see the notes after them.", "values": {"lines_allowed_by_symmetry": 2, "strongest_line_cm-1": 156, "strongest_line_percent_of_area": 57, "strongest_line_efficiency_1e-9_per_cm_per_sr": 63000, "total_efficiency_1e-9_per_cm_per_sr": 110000, "lines": [{"frequency_cm-1": 123, "symmetry": "Eg", "area_percent_of_strongest": 76, "kinetic_energy_and_motion": "Se 100%"}, {"frequency_cm-1": 156, "symmetry": "A1g", "area_percent_of_strongest": 100, "kinetic_energy_and_motion": "Se 100%"}], "optical_modes_by_where_symmetry_allows_them": {"Raman": "A1g + Eg", "infrared": "2A2u + 2Eu"}, "mean_electronic_permittivity": 18.68}, "structure": {"cell": {"a": 4.172, "c": 19.783}, "sites": [["Ag", "3a", 0, 0, 0], ["Bi", "3b", 0, 0, 0.5], ["Se", "6c", 0, 0, 0.2538]], "relaxed_in": "r²SCAN", "starting_structure": "a calculated one from the Materials Project"}, "ground_state": {"method": "r²SCAN", "program": "dft", "energy_above_hull_meV_per_atom": 0, "magnetic_order": "none"}, "notes_on_the_results": {"notes": ["The line at 123 cm⁻¹ is 76% as strong as the strongest, so the calculation's error could make them change places.", "In the vibration at 156 cm⁻¹, with the largest move of an atom taken as 0.1 Å, the first-order changes of length include +0.05 Å for Ag–Se (2.88 Å long) and −0.06 Å for Bi–Se (2.96 Å long).", "With a least direct gap of only 1.18 eV in r²SCAN, the Raman strengths are rough, and in our test a gap of 1.2 eV gave ZnO the wrong strongest line. They grow fast as a gap narrows, so any error in the gap shows in them, and a laser of 2.33 eV that is near the real gap, or above it, gives other strengths, by resonance.", "Its harmonic spectrum, by frozen waves, has a mode of 29i cm⁻¹ at q = (0, 0, 3/2), so the crystal may distort at 0 K, and all of this is for the undistorted structure.", "The remaining notes are on the crystal's structure and ground state.", "Learned potentials relaxed some other structures of this formula and put them higher, and DFT didn't calculate them, so one may still be lower."]}, "run_times": {"this_property": ["r²SCAN DFPT Γ-point phonons, permittivity and Born charges with their ground state (4 atoms, 256 k-points, 1,372-point k-mesh for the density and further k-points of its own for the field's response): 45 s on 16 vCPUs (AMD EPYC).", "r²SCAN DFPT Raman tensors and χ⁽²⁾ with their ground state (4 atoms, 6×6×6 k-mesh, 15×15×15 k-mesh for the density and further k-points of its own for the field's response): 3.2 min on 16 vCPUs (AMD EPYC).", "Together these used 63 vCPU-minutes."]}}